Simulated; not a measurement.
{"formula": "Ba2AuGe3", "space_group": "Fmmm", "property": "optical response and colour of a metal", "method": {"name": "r²SCAN", "program": "dft", "known_error": "In our tests on 21 metals, its reflectance near 633 nm missed the measured one by 4 percentage points in the median, but by 19 to 28 in copper, TiN and AuAl₂, and in an earlier test by 38 in VN."}, "notes": ["The spectrum is that of independent particles, without local fields or spin–orbit coupling. The free electrons' damping isn't calculated, but taken as 0.1 eV. The transitions between bands are smeared by 0.1 eV, and their lifetimes, which would smooth peaks and dips, are left out.", "A reflectance is a flat surface's at normal incidence, and the colour is that of its mirror reflection in daylight. They and ε are means over polarisations. The film is free-standing and has that mean ε, and the sunlight is AM1.5G. The sphere is far smaller than the wavelength, and a value for a range is a mean over photon energy. The dip is the lowest clear local minimum from 390 to 750 nm, and its place is only rough.", "The lowest plasmon is taken as the first energy at which ε₁ rises through zero with an ε₂ under 2, or under 5 if that zero is sharp. The strongest peak of energy loss can lie far higher. Over 8 eV ε₁ often grazes zero, so the plasmon can be many eV wide, and another zero could have counted. Its energy hasn't been tested against measurement."], "values": {"unscreened_plasma_energy_of_free_electrons_eV": 1.48, "least_unscreened_plasma_energy_over_polarisations_eV": 1.05, "polarisation_of_plasmon_and_onset": "along a", "lowest_plasmon_eV": 11.12, "interband_onset_eV": null, "reflectance_percent": {"450 nm": 39, "550 nm": 43, "633 nm": 44, "650 nm": 44}, "permittivity_at_633_nm": {"ε1": 4.0, "ε2": 16}, "dip_in_reflectance": {"wavelength_nm": 420, "reflectance_percent": 39}, "interband_ε2": {"0.5 eV": 23, "0.75 eV": 32, "1 eV": 20, "1.25 eV": 15, "1.5 eV": 14, "2 eV": 15, "3 eV": 12, "5 eV": 6.8}, "colour_CIELAB": {"L*": 72, "a*": 0, "b*": 4, "C*": 4}, "sunlight_absorbed_by_an_opaque_piece_percent": 56, "daylight_through_a_10_nm_film_percent": 33, "width_of_hyperbolic_range_eV": 0.0, "absorption_of_a_small_sphere_in_water_um2_per_um3": {"400 to 700 nm": 13, "700 to 1350 nm": 6.0}, "mean_interband_ε2_from_800_to_2500_nm": 21}, "structure": {"cell": {"a": 8.826, "b": 9.942, "c": 15.248}, "sites": [["Ba", "8f", 0.25, 0.25, 0.25], ["Ba", "8h", 0, 0.2469, 0], ["Au", "8i", 0, 0, 0.3335], ["Ge", "8i", 0, 0, 0.1643], ["Ge", "16n", 0.2482, 0, 0.0822]], "relaxed_in": "r²SCAN", "starting_structure": "a calculated one, made by putting other elements into a structure from the Materials Project or the Crystallography Open Database and relaxing it with the learned potential PET-OMat"}, "ground_state": {"method": "r²SCAN", "program": "dft", "energy_above_hull_meV_per_atom": 0, "magnetic_order": "none"}, "notes_on_the_results": {"notes": ["The free electrons' plasma energy is 1.48 eV (1.9 along a, 1.0 along b and 1.4 along c). The plasmon is given for light polarised along a, where the crystal conducts best. That polarisation's ε₁ first rises through zero at 0.32 eV, but with an ε₂ of 33 that is too damped to count as a plasmon. The lowest zero that is sharp, or has little loss, is the plasmon at 11.12 eV.", "Up to 8 eV, the mean ε₂ of the transitions between bands has local peaks of 33 at 0.7 eV and 18 at 1.8 eV. For light polarised along a, the ε₂ of the transitions between bands is already over 1 at 0.3 eV, the lowest energy that is looked at, so no onset is given. A clear window, in which it stays under 1 just above the plasmon, is looked for only where the plasmon lies under 5 eV.", "At 633 nm, by axis, ε is 2.7 + 22i along a, 7.4 + 4.0i along b and 1.8 + 22i along c. Depending on the polarisation, it reflects 53% along a, 25% along b and 54% along c, a contrast of 29 points.", "Between 0.5 and 5 eV, a small sphere of it in water absorbs with its most prominent peak at 1.36 eV, where its cross-section for each volume is 7.0 μm² per μm³ and ε is 3.0 + 5.9i for the polarisation that absorbs most. By 5 eV that cross-section has risen further, to 70. The sphere's plasmon needs ε₁ near −3.5 and a small ε₂.", "From 3.18 eV to 5.91 eV, ε₁ is negative for one polarisation and positive for another, and that is the widest of several such stretches. But to count as hyperbolic it has to be larger in size than ε₂ in both, and no such range is 0.05 eV wide. Within that stretch it comes nearest at 3.76 eV, where ε is −3.6 + 9.0i along a, 5.3 + 6.4i along b and −4.7 + 9.6i along c."]}, "run_times": {"this_property": ["r²SCAN single point with independent-particle optics (12 atoms, 192 k-points, 48-point k-mesh for the optics, 195 bands, k·p interpolation between the k-points): 2.9 min on 4 vCPUs (AMD EPYC)."]}}